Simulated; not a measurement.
{"formula": "C2H3KN4O4", "space_group": "P2_1/c", "property": "effective masses", "method": {"name": "r²SCAN+rVV10 without spin–orbit coupling or phonons, as the bare bands' conductivity masses, averaged over each edge's carriers at 300 K", "program": "The DFT code and BoltzTraP2 26.3.1"}, "notes": ["A carrier's mass is the harmonic mean over directions.", "The distance to the next band is the least at one k-point, among the states within 0.1 eV of the edge.", "A density-of-states mass gives the effective density of states at 300 K, and can lie under the conductivity mass where a band isn't parabolic.", "Coordinates of k are in the reciprocal axes of the conventional cell.", "The remaining notes are on the crystal's structure and ground state.", "The gap in r²SCAN+rVV10 is typically 20 to 30% too narrow, by our tests."], "caution": "Some of these results are doubtful; see the notes after them.", "structure": {"cell": {"a": 6.953, "b": 12.956, "c": 6.817, "beta": 104.86}, "sites": [["K", "4e", 0.2042, 0.1414, 0.4315], ["C", "4e", 0.1899, 0.6566, 0.4979], ["C", "4e", 0.3634, 0.6229, 0.4231], ["O", "4e", 0.1495, 0.5321, 0.1844], ["O", "4e", 0.2952, 0.1261, 0.0225], ["O", "4e", 0.4378, 0.2068, 0.8172], ["O", "4e", 0.461, 0.526, 0.1815], ["N", "4e", 0.0988, 0.7428, 0.4478], ["N", "4e", 0.1377, 0.5882, 0.6251], ["N", "4e", 0.3281, 0.5586, 0.257], ["N", "4e", 0.4494, 0.1515, 0.9721], ["H", "4e", 0.0001, 0.5932, 0.649], ["H", "4e", 0.1674, 0.7163, 0.8577], ["H", "4e", 0.2039, 0.5184, 0.6375]], "relaxed_in": "r²SCAN+rVV10", "starting_structure": "a measured one from the Crystallography Open Database"}, "values": {"electron_mass_mₑ": 20, "electron_masses_by_direction_mₑ": {"at 8° from [101]": 11, "at 6° from [10−1]": 25, "along b": 48}, "electron_density_of_states_mass_mₑ": 12, "effective_density_of_conduction_states_at_300_K_per_cm3": 1e+21, "conduction_bottom_at": "Γ", "distance_to_the_next_conduction_band_eV": 0.0, "hole_mass_mₑ": 6.6, "hole_masses_by_direction_mₑ": {"along b": 3.5, "at 2° from c": 7.4, "at 2° from the normal to the bc plane": 29}, "hole_density_of_states_mass_mₑ": 8.2, "effective_density_of_valence_states_at_300_K_per_cm3": 5.9e+20, "valence_top_at": "near k = (0.11, 0.03, −0.2)", "distance_to_the_next_valence_band_eV": 0.0}, "ground_state": {"method": "r²SCAN+rVV10", "program": "dft", "energy_above_hull_meV_per_atom": 574, "magnetic_order": "none"}, "notes_on_the_results": {"notes": ["A check of the slopes at some points suggests that the interpolation makes the holes about 11% too heavy.", "The remaining notes are on the crystal's structure and ground state.", "Its volume ends 5% smaller than in the measured structure from which it began."], "on_the_method": {"known_error": "We have no test on bands as narrow as its electrons' and holes', whose masses depend strongly on the functional, and whose real carriers often hop as small polarons."}}, "run_times": {"this_property": ["r²SCAN+rVV10 single point with band energies, 6 runs (56 atoms, 18 k-points): from 9 s (bands at 1 k-point) to 75 s (bands at 320 k-points) on 16 vCPUs (AMD EPYC), summing to 4.0 min.", "BoltzTraP2, band interpolation and Boltzmann transport (56 atoms, 11 bands, 427 irreducible k-points): 5 s on 4 vCPUs (AMD EPYC).", "Together these used 65 vCPU-minutes."]}}